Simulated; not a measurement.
{"formula": "Rb3VTeSe3", "space_group": "R3m", "property": "relaxed structure and formation energy", "method": {"name": "r²SCAN+rVV10", "program": "dft"}, "notes": ["A learned potential took the relaxation's first steps, and DFT finished it. No distortion of lower symmetry was looked for, except any that an order of spins or orbitals brings, so the crystal may be unstable against one.", "The values with spin–orbit coupling rest on a further run, with no atom moved. All the others leave it out.", "The hull is built from a list of measured and predicted phases of these elements, in the same method. Most of those were relaxed by a learned potential and then loosely by DFT, which in a few left the potential's cell as it was.", "In our tests the cohesive energies of 22 transition metals missed by 0.4 eV per atom on average, and a compound carries its elements' errors in proportion.", "The formation energy is relative to bcc Rb, bcc V, trigonal Te and trigonal Se.", "Our list of phases has no other structure of this formula, so none was compared.", "The gap in r²SCAN+rVV10 is typically 20 to 30% too narrow, by our tests."], "values": {"formation_energy_eV_per_atom": -1.145, "energy_above_hull_meV_per_atom": 52, "cohesive_energy_eV_per_atom": 3.4, "band_gap_eV": 1.38, "gap_is_direct": true, "least_direct_gap_eV": 1.38, "density_g_per_cm3": 3.98, "volume_Å3_per_atom": 35.0, "magnetic_order": "none", "formation_energy_with_spin_orbit_eV_per_atom": -1.143, "band_gap_with_spin_orbit_eV": 1.31, "least_direct_gap_with_spin_orbit_eV": 1.31, "dimensions_of_bonding": 3, "is_polar": true, "nearest_neighbours_Å": {"V–Se": 2.27, "V–Te": 2.57, "Rb–Se": 3.4}, "neighbours": {"Rb": "5 Se (1 at 3.40, 2 at 3.43 and 2 at 3.91 Å) and 2 Te at 3.56 and 3.69 Å", "V": "3 Se at 2.27 Å and 1 Te at 2.57 Å [VSe₃Te tetrahedron]", "Te": "1 V at 2.57 Å and 6 Rb (3 at 3.56 and 3 at 3.69 Å)", "Se": "1 V at 2.27 Å and 5 Rb (1 at 3.40, 2 at 3.43 and 2 at 3.91 Å)"}, "lowest_mixture_of_other_formulas": [{"formula": "Rb3VSe4", "space_group": "Pnma", "share_of_atoms": 0.667, "formation_energy_eV_per_atom": -1.274, "structure_is_from": "Alexandria"}, {"formula": "Rb2Te2", "space_group": "Pbam", "share_of_atoms": 0.25, "formation_energy_eV_per_atom": -1.033, "structure_is_from": "the Materials Project"}, {"formula": "VSe", "space_group": "P6_3/mmc", "share_of_atoms": 0.083, "formation_energy_eV_per_atom": -1.064, "structure_is_from": "the Materials Project"}], "energy_above_that_mixture_meV_per_atom": 52}, "structure": {"cell": {"a": 10.899, "c": 8.166}, "sites": [["Rb", "9b", 0.1453, 0.8547, 0], ["V", "3a", 0, 0, 0.6175], ["Te", "3a", 0, 0, 0.3028], ["Se", "9b", 0.2203, 0.7797, 0.3783]], "relaxed_in": "r²SCAN+rVV10", "before_relaxation": {"source": "a calculated one from the Open Quantum Materials Database", "space_group": "R3m", "cell": {"a": 11.387, "c": 7.962}, "sites": [["Rb", "9b", 0.1487, 0.8513, 0], ["V", "3a", 0, 0, 0.6245], ["Te", "3a", 0, 0, 0.3012], ["Se", "9b", 0.2242, 0.7758, 0.3876]]}}, "notes_on_the_results": {"notes": ["No moments survive from a start with parallel spins.", "The band gap is direct, at the zone-boundary point k = (0, 1, 0.5). Here k is in the reciprocal axes of the conventional cell."], "on_the_method": {"known_error": "On compounds with a large volume per atom in our tests, it missed measured formation enthalpies by 0.06 eV per atom and volumes by 1.7% on average. Its competing phases and elements may have used any of our builds. Put on one zero, their energies agreed within 0.13 meV per atom in nine of ten, but about one magnetic run in fifty ended in another state."}}, "run_times": {"relaxation_and_ground_state": ["The learned potential PET-OMat, first guess at the structure, which DFT may not use (8 atoms): 7 s on 4 vCPUs (AMD EPYC).", "r²SCAN+rVV10 single point, 2 runs (8 atoms): 9 s (3×3×3 k-mesh) and 27 s (28 k-points, spin-polarised) on 4 vCPUs (Intel Xeon).", "r²SCAN+rVV10 relaxation (8 atoms, 28 k-points, 7 steps): 27 s on 4 vCPUs (Intel Xeon).", "r²SCAN+rVV10 relaxation (8 atoms, 175 k-points, 2 steps): 14 s on 16 vCPUs (Intel Xeon).", "r²SCAN+rVV10 single point with band energies, 2 runs (8 atoms, 54 k-points): 16 s (bands at 3 k-points) and 17 s (bands at 33 k-points) on 4 vCPUs (Intel Xeon).", "r²SCAN+rVV10+SOC single point with band energies (8 atoms, 3×3×3 k-mesh, bands at 9 k-points): 8 s on 16 vCPUs (Intel Xeon).", "Together these used 13 vCPU-minutes."]}}